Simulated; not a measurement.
{"formula": "MgCd2ZnSe4", "space_group": "I-4", "property": "point defect", "of": {"defect": "Li on Zn's site"}, "method": {"name": "HSE06 supercell at one k-point, with the atoms held where r²SCAN+rVV10 left them after a search in PBEsol, and corrected for its size", "program": "VASP 6.6.1, with our DFT code for the band gap and the permittivities, and pydefect 0.10.1 for the correction", "known_error": "Only two deep acceptors' levels were checked, which were 0.06 and 0.13 eV deeper than measured."}, "notes": ["Charges from +1 to −1 were calculated, in a supercell of 48 atoms whose images lie 11.1 Å apart. There, at one mean-value k-point, away from Γ, VASP relaxed seven defect structures with PBEsol, and then, with r²SCAN+rVV10, the best at each charge that the defect held. A relaxation stops, often at its first step in the second functional, once it is predicted to gain under 4 meV more in the first or 8 meV in the second, and that gain is counted. One that runs out of steps may have up to 50 meV left. The size correction (after Kumagai and Oba) uses a static permittivity of 8.8.", "This Li has no valence electron left to give once the defect's charge is −1, so at +1 the further holes are on the host's atoms, some of which may have formed a new bond. Only the nearest neighbours are listed, so longer bonds may be left out.", "The remaining notes are on the crystal's structure and ground state.", "The gap in r²SCAN+rVV10 is typically 20 to 30% too narrow, by our tests."], "values": {"host_band_gap_eV": 2.23, "stable_charges": [1, -1], "transition_levels": [{"charges": "+1/-1", "above_valence_band_eV": 0.32, "below_conduction_band_eV": 1.91}]}, "structure": {"cell": {"a": 5.946, "c": 11.843}, "sites": [["Mg", "2a", 0, 0, 0], ["Cd", "2b", 0, 0, 0.5], ["Cd", "2c", 0, 0.5, 0.25], ["Zn", "2d", 0, 0.5, 0.75], ["Se", "8g", 0.2299, 0.2579, 0.8716]], "relaxed_in": "r²SCAN+rVV10", "starting_structure": "a calculated one from the Open Quantum Materials Database"}, "ground_state": {"method": "r²SCAN+rVV10", "program": "our DFT code", "energy_above_hull_meV_per_atom": 12, "magnetic_order": "none"}, "notes_on_the_results": {"notes": ["VASP then ran HSE06 on two of the defect's structures and on the perfect cell, with the atoms held. Those are the states that were stable in r²SCAN or might become so, and the hybrid hasn't tested any other charge. The valence-band top is the perfect cell's highest level, moved by r²SCAN's step from its k-point to the true top, and the gap of 2.2 eV is HSE06's by our DFT code.", "As the Fermi level rises through the gap, the defect's charge goes from +1 to −1. (+1/−1) lies 0.32 eV above the valence-band top and 1.91 eV below the conduction-band bottom. It takes more than one electron at once (negative U), and there the charge 0 lies 0.21 eV higher by a hydrogen-like estimate.", "Counting from the valence-band top, the study from r²SCAN+rVV10's energies, in the same gap, has (+1/−1) at 0.16 eV.", "At a charge of −1, it has 4 Se at 2.49 Å, where Zn had 4 Se at 2.45 Å. At a charge of +1, it has 4 Se at 2.38 to 2.52 Å, where Zn had 4 Se at 2.45 Å, and lies 0.5 Å off the site, and 2 Se atoms have moved 0.8 Å off their sites."]}, "run_times": {"this_property": ["Our DFT code, r²SCAN single point, 2 runs (8 atoms): 6 s (4×4×4 k-mesh) and 14 s (200 k-points) on 4 vCPUs.", "Our DFT code, r²SCAN single point with band energies, 3 runs (8 atoms): from 11 s (4×4×4 k-mesh, bands at 62 k-points) to 14 s (5×5×5 k-mesh, bands at 4 k-points) on 4 vCPUs, summing to 39 s.", "Our DFT code, HSE06 single point (8 atoms, 4×4×4 k-mesh): 39 s on 16 vCPUs (AMD EPYC).", "Our DFT code, r²SCAN DFPT Γ-point phonons, permittivity and Born charges with their ground state (8 atoms, 75 k-points, further k-points of its own for the field's response): 43 s on 16 vCPUs (AMD EPYC).", "pydefect, finite-size charge corrections, 8 runs: 2 to 3 s each on 4 vCPUs, summing to 17 s.", "Its runs, timed or not, include those on the perfect crystal, and the semilocal search for the defect's structures."]}}